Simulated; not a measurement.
{"formula": "Ta2NbSe4", "space_group": "C2/m", "property": "magnetic moments under pressure", "method": {"name": "r²SCAN, from cells of slightly less and more volume with the shape and atoms relaxed, at 0 K", "program": "dft", "known_error": "In our tests of r²SCAN on three strongly magnetic metals, the net moment's fall with pressure was within 12% of the measured one in two of them, but three times too small in YFe₂, and in 29 crystals whose d ln m/d ln V was 1 or more, another meta-GGA found no magnetic order in half, and typically differed by a factor of two in the rest."}, "notes": ["The values leave out spin–orbit coupling.", "The remaining notes are on the crystal's structure and ground state.", "r²SCAN can give a metal moments that are too large, or that the real one lacks, and can choose the wrong order."], "values": {"log_moment_slope_with_log_volume": 2.1, "hydrostatic_bulk_modulus_GPa": 92.6}, "structure": {"cell": {"a": 14.178, "b": 3.47, "c": 6.333, "beta": 114.58}, "sites": [["Ta", "4i", 0.2555, 0, 0.3246], ["Nb", "2a", 0, 0, 0], ["Se", "4i", 0.1048, 0, 0.4537], ["Se", "4i", 0.3583, 0, 0.0209]], "relaxed_in": "r²SCAN", "starting_structure": "a calculated one from the Alexandria database"}, "ground_state": {"method": "r²SCAN", "program": "dft", "energy_above_hull_meV_per_atom": 44, "magnetic_order": "antiferromagnetic"}, "notes_on_the_results": {"notes": ["With 2% less and more volume (steps of 0.02 in ln V), and the shape and atoms relaxed, in the same magnetic order, the pressure changes by +1.95 and −1.75 GPa, which is a bulk modulus of 92.6 GPa. Each 1% of volume changes a by 0.36%, b by 0.40% and c by 0.31%, and the angles too.", "The integral of the spin density's size, which is 0.27 μB per atom, changes by −4.29% when squeezed and by +4.10% when stretched, so d ln m/d ln V is 2.10."]}, "run_times": {"this_property": ["r²SCAN relaxation in a fixed cell, 11 runs (14 atoms, 336 k-points, spin-polarised): from 42 s to 2.0 min (both of those: 3 steps) on 16 vCPUs, summing to 15 min."]}}